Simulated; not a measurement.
{"formula": "GdAgS2", "space_group": "P4_12_12", "property": "Bader charges", "method": {"name": "r²SCAN, with Bader's analysis of the density", "program": "our DFT code", "known_error": "In our tests on over 100 crystals, our DFT code's and VASP's mean charges of an element differed by 0.01 e in the median, and by about 0.3 e at most, in perchlorates, where our DFT code's match a calculation with all the electrons."}, "notes": ["A Bader charge is not an oxidation state: in a salt it's usually smaller, and in an alloy it also counts how the atoms share the space.", "Our own script averages the atoms' charges, and gives any maximum of the density on a bond between two like atoms of a non-metal or metalloid to those atoms.", "The remaining notes are on the crystal's structure and ground state.", "The gap in r²SCAN is typically 20 to 30% too narrow, by our tests.", "r²SCAN can choose the wrong magnetic order, or give one to a crystal that really has none."], "caution": "The crystal's structure or ground state is in some doubt; see the notes after the results.", "structure": {"cell": {"a": 7.705, "c": 12.563}, "sites": [["Ag", "8b", 0.0188, 0.2614, 0.1891], ["Gd", "8b", 0.0012, 0.2502, 0.6275], ["S", "8b", 0.0227, 0.2275, 0.8489], ["S", "8b", 0.0287, 0.2782, 0.4065]], "relaxed_in": "r²SCAN", "starting_structure": "a calculated one from the Open Quantum Materials Database"}, "values": {"mean_charges_e": {"Ag": 0.39, "Gd": 1.95, "S": -1.17}, "mean_basin_volumes_Å3": {"Ag": 21.5, "Gd": 16.7, "S": 27.5}}, "ground_state": {"method": "r²SCAN", "program": "our DFT code", "energy_above_hull_meV_per_atom": 0, "magnetic_order": "antiferromagnetic"}, "notes_on_the_results": {"notes": ["The remaining notes are on the crystal's structure and ground state.", "The crystal's relaxation began in space group P2_12_12_1 with 32 atoms in the primitive cell, and ended within 0.03 Å of the higher symmetry of space group P4_12_12.", "Only estimates put some other structures of this formula higher, so one may still be lower. They rest on stored DFT results in our DFT code's r²SCAN+rVV10, shifted by a fit to the scale of our DFT code's r²SCAN. Only the shift depends on structures that a learned potential relaxed."]}, "run_times": {"this_property": ["Our DFT code, r²SCAN single point with Bader charges (32 atoms, 75 k-points, spin-polarised): 5.4 min on 16 vCPUs (AMD EPYC)."]}}